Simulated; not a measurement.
{"formula": "Cs2PuI4Br2", "space_group": "C2/m", "property": "band gap", "method": {"name": "HSE06, without phonons or spin–orbit coupling", "program": "dft", "known_error": "We have no test on such magnets, and in our tests on four magnetic dioxides of actinides HSE06 missed the measured gap by 0.3 eV on average."}, "notes": ["Whether the gap is direct is judged in the zone of the magnetic cell, which is twice as large as the crystal's primitive cell and folds its bands.", "Spin–orbit coupling, which is left out, splits a partly filled f shell, and may change this gap markedly.", "The remaining notes are on the crystal's structure and ground state.", "A partly filled 5f shell has several states in r²SCAN, and a calculation can end in one that is up to 0.1 eV per atom above the lowest, with another gap and another ranking of the magnetic orders.", "r²SCAN puts the filled 5f levels of plutonium too high and the empty ones too low, so the real gap may be much wider than r²SCAN's, as it was by 1.5 to 2 eV in our tests of three dioxides.", "r²SCAN+rVV10 can choose the wrong magnetic order, or give one to a crystal that really has none."], "caution": "The crystal's structure or ground state is in some doubt; see the notes after the results.", "values": {"band_gap_eV": 1.51, "gap_type": "indirect, but nearly direct", "least_direct_gap_eV": 1.54, "band_gap_with_spin_orbit_eV": null}, "structure": {"cell": {"a": 13.679, "b": 8.199, "c": 6.826, "beta": 96.02}, "sites": [["Cs", "4i", 0.3411, 0, 0.7214], ["Pu", "2a", 0, 0, 0], ["I", "8j", 0.0988, 0.2553, 0.7764], ["Br", "4i", 0.1551, 0, 0.2868]], "relaxed_in": "r²SCAN+rVV10", "starting_structure": "a calculated one from the Alexandria database"}, "ground_state": {"method": "r²SCAN+rVV10", "program": "dft", "energy_above_hull_meV_per_atom": 6, "band_gap_eV": 0.74, "band_gap_with_spin_orbit_eV": 0.84, "magnetic_order": "antiferromagnetic"}, "notes_on_the_results": {"notes": ["HSE06 with spin–orbit coupling isn't set up here for magnets. The change that the coupling makes in r²SCAN+rVV10 would leave a gap of 1.61 eV, but what it does to this partly filled shell there needn't hold in HSE06.", "The remaining notes are on the crystal's structure and ground state.", "The ground state's moments on plutonium are the spins alone, without the orbital moments that spin–orbit coupling brings. The real moments on plutonium, and their order, may be quite different, or they may vanish."]}, "run_times": {"this_property": ["HSE06 single point with band energies, 2 runs (18 atoms, 12 k-points, bands at 10 k-points, spin-polarised): 31 to 53 min each on 32 vCPUs (Intel Xeon).", "PBEsol+U single point, with its SCF unconverged (18 atoms, 4 k-points, spin-polarised): 1.8 min on 4 vCPUs (Intel Xeon).", "PBEsol+U single point, 2 runs (18 atoms, 4 k-points, spin-polarised): 45 s to 6.0 min each on 4 vCPUs (Intel Xeon).", "PBEsol+U search for the lowest filling of the orbitals (18 atoms, 4 k-points, spin-polarised, light settings): 12 min on 4 vCPUs (Intel Xeon).", "Together these used 46 vCPU-hours."]}}